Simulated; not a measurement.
{"formula": "Pt7CuGe2", "space_group": "I4/mmm", "property": "relaxed structure and formation energy", "method": {"name": "r²SCAN", "program": "our DFT code", "known_error": "On alloys and other crystals with few anions or none in our tests, it missed measured formation enthalpies by 0.05 eV per atom and volumes by 1.5% on average. Its competing phases and elements may have used any of our builds. Put on one zero, their energies agreed within 0.13 meV per atom in nine of ten, but about one magnetic run in fifty ended in another state."}, "notes": ["A learned potential took the relaxation's first steps, and DFT finished it. No distortion of lower symmetry was looked for, except any that an order of spins or orbitals brings, so the crystal may be unstable against one.", "The values with spin–orbit coupling rest on a further run, with no atom moved. All the others leave it out. In our tests on six compounds, our DFT code and VASP differed by 0.01 eV per atom on average in the coupling's effect on the formation energy.", "The hull is built from a list of measured and predicted phases of these elements, in the same method. Most of those were relaxed by a learned potential and then loosely by DFT, which in a few left the potential's cell as it was.", "In our tests the cohesive energies of 22 transition metals missed by 0.4 eV per atom on average, and a compound carries its elements' errors in proportion.", "The states at the Fermi level are averaged over about 0.1 eV.", "A label such as Pt1 counts that element's sites, in the structure's order.", "The formation energy is relative to fcc Pt, fcc Cu and diamond Ge.", "Our list of phases has no other structure of this formula, so none was compared."], "values": {"formation_energy_eV_per_atom": -0.286, "energy_above_hull_meV_per_atom": 27, "cohesive_energy_eV_per_atom": 5.43, "band_gap_eV": 0.0, "states_at_fermi_level_per_eV_per_atom": 0.54, "unenhanced_sommerfeld_coefficient_mJ_per_K2_per_mol_of_atoms": 1.28, "density_g_per_cm3": 16.57, "volume_Å3_per_atom": 15.77, "magnetic_order": "none", "formation_energy_with_spin_orbit_eV_per_atom": -0.254, "band_gap_with_spin_orbit_eV": 0.0, "states_at_fermi_level_with_spin_orbit_per_eV_per_atom": 0.52, "dimensions_of_bonding": 3, "is_polar": false, "nearest_neighbours_Å": {"Pt–Ge": 2.52, "Pt–Cu": 2.76, "Pt–Pt": 2.76}, "neighbours": {"Pt1": "8 Pt at 2.76 Å and 4 Cu at 2.79 Å [cuboctahedron]", "Pt2": "4 Ge at 2.52 Å and 6 Pt (4 at 2.79 and 2 at 3.14 Å)", "Pt3": "2 Ge at 2.52 Å, 7 Pt (2 at 2.76, 4 at 2.79 and 1 at 3.14 Å) and 2 Cu at 2.76 Å", "Cu": "12 Pt (8 at 2.76 and 4 at 2.79 Å) [cuboctahedron]", "Ge": "8 Pt at 2.52 Å [cube]"}, "shortest_distances_of_other_pairs_Å": {"Cu–Cu": 3.94, "Ge–Ge": 3.94}, "lowest_mixture_of_other_formulas": [{"formula": "Pt2Ge", "space_group": "I4/mmm", "share_of_atoms": 0.6, "formation_energy_eV_per_atom": -0.428, "structure_is_by_analogy": true}, {"formula": "Pt3Cu", "space_group": "Cmmm", "share_of_atoms": 0.4, "formation_energy_eV_per_atom": -0.141, "structure_is_from": "Alexandria"}], "energy_above_that_mixture_meV_per_atom": 27}, "structure": {"cell": {"a": 3.941, "c": 20.308}, "sites": [["Pt", "2a", 0, 0, 0], ["Pt", "4d", 0, 0.5, 0.25], ["Pt", "8g", 0, 0.5, 0.0954], ["Cu", "2b", 0, 0, 0.5], ["Ge", "4e", 0, 0, 0.1724]], "relaxed_in": "r²SCAN", "before_relaxation": {"source": "a calculated one from the Alexandria database", "space_group": "I4/mmm", "cell": {"a": 3.97, "c": 20.648}, "sites": [["Pt", "2a", 0, 0, 0], ["Pt", "4d", 0, 0.5, 0.25], ["Pt", "8g", 0, 0.5, 0.0948], ["Cu", "2b", 0, 0, 0.5], ["Ge", "4e", 0, 0, 0.172]]}}, "notes_on_the_results": {"notes": ["The relaxed crystal is itself among the listed phases, one from Alexandria.", "No lower state came from starting with parallel or opposed spins."]}, "run_times": {"relaxation_and_ground_state": ["The learned potential PET-MAD, first guess at the structure, which DFT may not use (10 atoms): 12 s on 4 vCPUs (AMD EPYC).", "Our DFT code, r²SCAN single point, 8 runs: from 8 s (10 atoms, 243 k-points, light settings) to 32 s (20 atoms, 100 k-points, spin-polarised, light settings) on 4 vCPUs (AMD EPYC), summing to 2.0 min.", "Our DFT code, r²SCAN single point, 2 runs (20 atoms, 100 k-points, spin-polarised, light settings): 16 to 17 s each on 16 vCPUs (AMD EPYC).", "Our DFT code, r²SCAN relaxation, 2 runs (10 atoms, 5 steps): 9 s (256 k-points) and 13 s (675 k-points) on 16 vCPUs (AMD EPYC).", "Our DFT code, r²SCAN single point with band energies (10 atoms, 288 k-points, bands at 157 k-points): 12 s on 16 vCPUs (AMD EPYC).", "Our DFT code, r²SCAN single point with density of states (10 atoms, 144 k-points, 1,152-point k-mesh for the density of states): 21 s on 4 vCPUs (AMD EPYC).", "Our DFT code, r²SCAN+SOC single point with density of states (10 atoms, 144 k-points, 1,152-point k-mesh for the density of states): 29 s on 16 vCPUs (AMD EPYC).", "Together these used 36 vCPU-minutes."]}}